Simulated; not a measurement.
{"formula": "Sr2RhO4", "space_group": "I4_1/acd", "property": "Bader charges", "method": {"name": "r²SCAN, with Bader's analysis of the density", "program": "our DFT code", "known_error": "In our tests on over 100 crystals, our DFT code's and VASP's mean charges of an element differed by 0.01 e in the median, and by about 0.3 e at most, in perchlorates, where our DFT code's match a calculation with all the electrons."}, "notes": ["Sites are numbered by element in the order of the structure's list, and are given only where an element's atoms differ by 0.05 e or more.", "A Bader charge is not an oxidation state: in a salt it's usually smaller, and in an alloy it also counts how the atoms share the space.", "Our own script averages the atoms' charges, and gives any maximum of the density on a bond between two like atoms of a non-metal or metalloid to those atoms.", "Electrons between the atoms, as in an electride, count as an atom's unless the density has a maximum there.", "The remaining notes are on the crystal's structure and ground state.", "Without a U, r²SCAN can turn an insulating oxide or halide with moments into a metal.", "r²SCAN can give a metal moments that are too large, or that the real one lacks, and can choose the wrong order."], "caution": "The crystal's structure or ground state is in some doubt; see the notes after the results.", "values": {"mean_charges_e": {"Sr": 1.6, "Rh": 1.59, "O": -1.2}, "charges_of_unlike_sites_e": {"O1": -1.31, "O2": -1.09}, "mean_basin_volumes_Å3": {"Sr": 16.3, "Rh": 10.5, "O": 13.2}}, "structure": {"origin_choice": 2, "cell": {"a": 5.448, "c": 25.834}, "sites": [["Sr", "16d", 0, 0.25, 0.0508], ["Rh", "8a", 0, 0.25, 0.375], ["O", "16d", 0, 0.25, 0.2953], ["O", "16f", 0.2004, 0.4504, 0.125]], "relaxed_in": "r²SCAN", "starting_structure": "a calculated one from the Materials Project"}, "ground_state": {"method": "r²SCAN", "program": "our DFT code", "energy_above_hull_meV_per_atom": 0, "magnetic_order": "ferromagnetic", "kind_of_order_is_decided_in_this_method": false}, "notes_on_the_results": {"notes": ["The remaining notes are on the crystal's structure and ground state.", "The magnetic order is undecided, since the lowest states are too close to rank with confidence.", "The Rh ions lie on a symmetry axis and, by a rough count from the net moment, may have their d level partly filled. Uniform strains that split it led to no clearly lower state, but no run started from a Jahn–Teller distortion that alternates from ion to ion. So r²SCAN could have missed a gap that needs such a distortion, or an order of the orbitals or charges.", "The ground state leaves out spin–orbit coupling, which is strong on Rh, and can change or remove the moments, and with them the order and any gap."]}, "run_times": {"this_property": ["Our DFT code, r²SCAN single point with Bader charges (28 atoms, 256 k-points, spin-polarised): 50 s on 16 vCPUs (AMD EPYC)."]}}